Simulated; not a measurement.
{"formula": "V3Fe3Al2", "space_group": "R3m", "property": "optical response and colour of a metal", "method": {"name": "r²SCAN", "program": "dft", "known_error": "In our tests on 21 metals, its reflectance near 633 nm missed the measured one by 4 percentage points in the median, but by 19 to 28 in copper, TiN and AuAl₂, and in an earlier test by 38 in VN."}, "notes": ["The spectrum is that of independent particles, without local fields or spin–orbit coupling. The free electrons' damping isn't calculated, but taken as 0.1 eV. The transitions between bands are smeared by 0.1 eV, and their lifetimes, which would smooth peaks and dips, are left out.", "A reflectance is a flat surface's at normal incidence, and the colour is that of its mirror reflection in daylight. They and ε are means over polarisations. The film is free-standing and has that mean ε, and the sunlight is AM1.5G. The sphere is far smaller than the wavelength, and a value for a range is a mean over photon energy.", "These are the figures of the magnetic order that is given, and can change much with that order. The plasma energy and colour can be far off if the moments are false.", "The remaining notes are on the crystal's structure and ground state.", "r²SCAN puts the magnetic metals Cr, Fe and Co too low in energy beside many of their compounds, so one that has been made can seem unstable, most of all where that element is among its competing phases.", "r²SCAN can give a metal moments that are too large, or that the real one lacks, and can choose the wrong order.", "r²SCAN's large moments on V made several metals' volumes over 5% too large in our tests."], "caution": "Some of these results are doubtful; see the notes after them.", "structure": {"cell": {"a": 4.079, "c": 20.116}, "sites": [["V", "3a", 0, 0, 0], ["V", "3a", 0, 0, 0.1275], ["V", "3a", 0, 0, 0.5048], ["Fe", "3a", 0, 0, 0.3764], ["Fe", "3a", 0, 0, 0.6265], ["Fe", "3a", 0, 0, 0.8769], ["Al", "3a", 0, 0, 0.2552], ["Al", "3a", 0, 0, 0.7474]], "relaxed_in": "r²SCAN", "starting_structure": "a calculated one from the Alexandria database"}, "values": {"unscreened_plasma_energy_of_free_electrons_eV": null, "polarisation_of_plasmon_and_onset": "none, as they are those of the mean ε", "lowest_plasmon_eV": null, "interband_onset_eV": 0.32, "reflectance_percent": {"450 nm": 64, "550 nm": 63, "633 nm": 62, "650 nm": 62}, "permittivity_at_633_nm": {"ε1": 12, "ε2": 42}, "interband_ε2": {"0.5 eV": 3.4, "0.75 eV": 22, "1 eV": 34, "1.25 eV": 32, "1.5 eV": 38, "2 eV": 41, "3 eV": 23, "5 eV": 6.8}, "colour_CIELAB": {"L*": 83, "a*": -1, "b*": -1, "C*": 2}, "sunlight_absorbed_by_an_opaque_piece_percent": 39, "daylight_through_a_10_nm_film_percent": 9, "width_of_hyperbolic_range_eV": 0.0, "absorption_of_a_small_sphere_in_water_um2_per_um3": {"400 to 700 nm": 7.6, "700 to 1350 nm": 1.8}, "mean_interband_ε2_from_800_to_2500_nm": 27}, "ground_state": {"method": "r²SCAN", "program": "dft", "energy_above_hull_meV_per_atom": 54, "magnetic_order": "ferrimagnetic"}, "notes_on_the_results": {"notes": ["In this method it is a semimetal, whose few free carriers depend on how the Fermi level is smeared. Their plasma energy comes out about 0.3 eV (0.4 across c and 0.3 along c), which is too rough to count as a value, and the plasmon gets none either.", "Up to 8 eV, the mean ε₂ of the transitions between bands has a local peak of 47 at 1.8 eV. It first reaches 1 at 0.32 eV.", "The absorption of a small sphere of it in water has no strong, clear peak between 0.5 and 5 eV, but rises to 78 μm² per μm³ by 5 eV. The sphere's plasmon needs ε₁ near −3.5 and a small ε₂.", "From 7.19 eV to 7.57 eV, ε₁ is negative for one polarisation and positive for another, and that is the widest of several such stretches. But to count as hyperbolic it has to be larger in size than ε₂ in both, and no such range is 0.05 eV wide. Within that stretch it comes nearest at 7.36 eV, where ε is −0.26 + 5.1i across c and 0.27 + 5.0i along c."]}, "run_times": {"this_property": ["r²SCAN single point with independent-particle optics (8 atoms, 864 k-points, 110 bands, k·p interpolation between the k-points, spin-polarised): 3.5 min on 4 vCPUs (AMD EPYC)."]}}